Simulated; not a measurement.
{"material": "amorphous Si₀.₆Be₀.₄O₁.₆ on 4H-SiC", "family": "amorphous insulators on GaN and silicon carbide", "design": {"channel": "4H-SiC", "host": "Si", "guest": "Be", "share": 0.4, "nitrogen": 0}, "what": "one periodic stack of amorphous Si₀.₆Be₀.₄O₁.₆ and 4H-SiC(0001), with two interfaces", "formula": "Be18C120H24O84Si147", "method": "Quenched from the melt with the learned potential PET-MAD, and partly relaxed in r²SCAN with the channel's inner planes held. The barriers use this stack's line-up, HSE06 edges for the channel, and dielectric-dependent PBE0 edges for the vibrating glass. The channel is two mirrored halves, whose backs are capped with hydrogen and face each other across a gap.", "check_against_measurements": {"summary": "Barriers for holes were compared with 18 photoemission values from three groups, mostly of simple oxides on GaN. A change of insulator within one group's values was 0.63 eV off, against 1.03 eV for predicting no change, but among the metal oxides alone it was hardly better than predicting no change. Barriers for electrons failed the same check (1.6 eV off, no better than no change), and oxynitrides, the interface's own dipole and the other properties are unchecked.", "properties": {"barrier for holes": {"bar": "missed, with an error in a change of 0.63 eV, where 0.5 was allowed and predicting no change gives 1.03", "least_change_taken_as_resolved": "0.65 eV"}}, "failed": {"barrier for electrons": "an error in a change of 1.63 eV, against a bar of 0.50 and 1.60 for predicting no change"}}, "known_limit": "Against 12 measured cases on GaN and SiC, ten of this method's conduction edges were within about 0.8 eV, as often high as low. MgO's was about 3 eV too low, and that of an oxide of Al and Ti 1.5 eV too high. So a change in the barrier for electrons between insulators was no better than predicting none.", "caveats": ["By our own rule, a cell is partly crystallised if its cations' strongest Bragg peak is over half a perfect crystal's. Glassy ones have 0.15 to 0.4 of it, and some lie between.", "The hybrid's gaps of these glasses can miss those of real films by about 2 eV either way. Silica's is 9.9 eV against a measured 8.9 (Afanas'ev and Stesmans, 2000), and MgO's barriers on GaN are 2.3 eV for holes and 0.1 for electrons, against a measured 1.2 and 2.8 (Supardan and colleagues, 2019)."], "against_photoemission": "This very pair wasn't compared. In the check's SiO₂ on 4H-SiC, the insulator's conduction edge over the channel's valence edge is 0.13 eV above one group's measured value, and the barrier for holes is 0.88 eV above one group's measured value. This design may miss by another amount.", "quench_ps": 13.8, "partly_crystallised": false, "strongest_bragg_peak_of_the_cations": 0.18, "barriers_ev": {"electrons": 2.343, "holes": 3.783}, "r2scan_gap_at_one_k_point_ev": 3.012, "largest_force_left_ev_angstrom": 0.156, "structure_from_learned_potential": {"lattice_angstrom": [[9.228, 5.328, 0.0], [-9.228, 5.328, 0.0], [0.0, 0.0, 46.892]], "sites_fractional": [["Si", 0.9998, 0.5041, 0.5831], ["Si", 0.1604, 0.829, 0.5848], ["Si", 0.9965, 0.9991, 0.5819], ["Si", 0.1721, 0.341, 0.584], ["Si", 0.3363, 0.6759, 0.5841], ["Si", 0.3233, 0.1612, 0.5858], ["Si", 0.5035, 0.5072, 0.5873], ["Si", 0.6632, 0.8389, 0.585], ["Si", 0.4994, 0.0047, 0.5823], ["Si", 0.6703, 0.3373, 0.5854], ["Si", 0.8367, 0.6705, 0.5853], ["Si", 0.8357, 0.1743, 0.585], ["C", 0.167, 0.6669, 0.5705], ["C", 0.3291, 0.9999, 0.5714], ["C", 0.1654, 0.1705, 0.5706], ["C", 0.3388, 0.5074, 0.5719], ["C", 0.5004, 0.8381, 0.5693], ["C", 0.4976, 0.3339, 0.5747], ["C", 0.6677, 0.6714, 0.5728], ["C", 0.8306, 0.0043, 0.5717], ["C", 0.6685, 0.1716, 0.5709], ["C", 0.8323, 0.5019, 0.5702], ["C", 0.9991, 0.8346, 0.5696], ["C", 0.003, 0.3374, 0.5711], ["Si", 0.1666, 0.6667, 0.5305], ["Si", 0.3319, 0.9998, 0.5309], ["Si", 0.1668, 0.1674, 0.5306], ["Si", 0.3349, 0.5017, 0.5311], ["Si", 0.5001, 0.8338, 0.5301], ["Si", 0.4995, 0.3335, 0.532], ["Si", 0.6666, 0.6674, 0.5316], ["Si", 0.8321, 0.0006, 0.5309], ["Si", 0.6674, 0.1679, 0.5307], ["Si", 0.833, 0.5003, 0.5306], ["Si", 0.9998, 0.8329, 0.5304], ["Si", 0.0005, 0.3338, 0.5307], ["C", 0.1667, 0.5, 0.5174], ["C", 0.3333, 0.8333, 0.5174], ["C", 0.1667, 1.0, 0.5174], ["C", 0.3333, 0.3333, 0.5174], ["C", 0.5, 0.6667, 0.5174], ["C", 0.5, 0.1667, 0.5174], ["C", 0.6667, 0.5, 0.5174], ["C", 0.8333, 0.8333, 0.5174], ["C", 0.6667, 1.0, 0.5174], ["C", 0.8333, 0.3333, 0.5174], ["C", 0.0, 0.6667, 0.5174], ["C", 0.0, 0.1667, 0.5174], ["Si", 0.1667, 0.5, 0.477], ["Si", 0.3333, 0.8333, 0.477], ["Si", 0.1667, 1.0, 0.477], ["Si", 0.3333, 0.3333, 0.477], ["Si", 0.5, 0.6667, 0.477], ["Si", 0.5, 0.1667, 0.477], ["Si", 0.6667, 0.5, 0.477], ["Si", 0.8333, 0.8333, 0.477], ["Si", 0.6667, 1.0, 0.477], ["Si", 0.8333, 0.3333, 0.477], ["Si", 0.0, 0.6667, 0.477], ["Si", 0.0, 0.1667, 0.477], ["C", 0.1667, 0.6667, 0.4636], ["C", 0.3333, 0.0, 0.4636], ["C", 0.1667, 0.1667, 0.4636], ["C", 0.3333, 0.5, 0.4636], ["C", 0.5, 0.8333, 0.4636], ["C", 0.5, 0.3333, 0.4636], ["C", 0.6667, 0.6667, 0.4636], ["C", 0.8333, 0.0, 0.4636], ["C", 0.6667, 0.1667, 0.4636], ["C", 0.8333, 0.5, 0.4636], ["C", 0.0, 0.8333, 0.4636], ["C", 0.0, 0.3333, 0.4636], ["Si", 0.1667, 0.6667, 0.4233], ["Si", 0.3333, 0.0, 0.4233], ["Si", 0.1667, 0.1667, 0.4233], ["Si", 0.3333, 0.5, 0.4233], ["Si", 0.5, 0.8333, 0.4233], ["Si", 0.5, 0.3333, 0.4233], ["Si", 0.6667, 0.6667, 0.4233], ["Si", 0.8333, 0.0, 0.4233], ["Si", 0.6667, 0.1667, 0.4233], ["Si", 0.8333, 0.5, 0.4233], ["Si", 0.0, 0.8333, 0.4233], ["Si", 0.0, 0.3333, 0.4233], ["C", 1.0, 0.5, 0.41], ["C", 0.1667, 0.8333, 0.41], ["C", 0.0, 0.0, 0.41], ["C", 0.1667, 0.3333, 0.41], ["C", 0.3333, 0.6667, 0.41], ["C", 0.3333, 0.1667, 0.41], ["C", 0.5, 0.5, 0.41], ["C", 0.6667, 0.8333, 0.41], ["C", 0.5, 1.0, 0.41], ["C", 0.6667, 0.3333, 0.41], ["C", 0.8333, 0.6667, 0.41], ["C", 0.8333, 0.1667, 0.41], ["Si", 1.0, 0.5, 0.3696], ["Si", 0.1667, 0.8333, 0.3696], ["Si", 0.0, 0.0, 0.3696], ["Si", 0.1667, 0.3333, 0.3696], ["Si", 0.3333, 0.6667, 0.3696], ["Si", 0.3333, 0.1667, 0.3696], ["Si", 0.5, 0.5, 0.3696], ["Si", 0.6667, 0.8333, 0.3696], ["Si", 0.5, 1.0, 0.3696], ["Si", 0.6667, 0.3333, 0.3696], ["Si", 0.8333, 0.6667, 0.3696], ["Si", 0.8333, 0.1667, 0.3696], ["C", 0.1667, 0.6667, 0.3562], ["C", 0.3333, 0.0, 0.3562], ["C", 0.1667, 0.1667, 0.3562], ["C", 0.3333, 0.5, 0.3562], ["C", 0.5, 0.8333, 0.3562], ["C", 0.5, 0.3333, 0.3562], ["C", 0.6667, 0.6667, 0.3562], ["C", 0.8333, 0.0, 0.3562], ["C", 0.6667, 0.1667, 0.3562], ["C", 0.8333, 0.5, 0.3562], ["C", 0.0, 0.8333, 0.3562], ["C", 0.0, 0.3333, 0.3562], ["H", 0.1667, 0.6667, 0.3334], ["H", 0.3333, 0.0, 0.3334], ["H", 0.1667, 0.1667, 0.3334], ["H", 0.3333, 0.5, 0.3334], ["H", 0.5, 0.8333, 0.3334], ["H", 0.5, 0.3333, 0.3334], ["H", 0.6667, 0.6667, 0.3334], ["H", 0.8333, 0.0, 0.3334], ["H", 0.6667, 0.1667, 0.3334], ["H", 0.8333, 0.5, 0.3334], ["H", 0.0, 0.8333, 0.3334], ["H", 0.0, 0.3333, 0.3334], ["Si", 0.001, 0.5089, 0.0], ["Si", 0.1694, 0.8416, 0.0008], ["Si", 0.9955, 0.9984, 0.9992], ["Si", 0.1626, 0.3347, 0.9978], ["Si", 0.3293, 0.6718, 0.9982], ["Si", 0.3348, 0.1688, 0.9998], ["Si", 0.4967, 0.4983, 0.9997], ["Si", 0.6661, 0.8331, 0.0001], ["Si", 0.5025, 0.004, 0.0003], ["Si", 0.6654, 0.3342, 0.0021], ["Si", 0.8313, 0.6675, 0.0008], ["Si", 0.8322, 0.171, 0.0002], ["C", 0.1665, 0.6731, 0.014], ["C", 0.3361, 0.0041, 0.0137], ["C", 0.1643, 0.1665, 0.0118], ["C", 0.3299, 0.5028, 0.0119], ["C", 0.5003, 0.8352, 0.0123], ["C", 0.4981, 0.3331, 0.0142], ["C", 0.6645, 0.6667, 0.0137], ["C", 0.8328, 0.0029, 0.0129], ["C", 0.6667, 0.168, 0.015], ["C", 0.8318, 0.5024, 0.0136], ["C", 0.9994, 0.8355, 0.0135], ["C", 0.9988, 0.3381, 0.0126], ["Si", 0.1669, 0.6677, 0.0537], ["Si", 0.3341, 0.0008, 0.0539], ["Si", 0.1661, 0.1666, 0.053], ["Si", 0.3323, 0.5006, 0.0527], ["Si", 0.4999, 0.8333, 0.0532], ["Si", 0.4993, 0.333, 0.054], ["Si", 0.666, 0.6664, 0.0537], ["Si", 0.8335, 0.0007, 0.0535], ["Si", 0.6666, 0.1666, 0.0544], ["Si", 0.8332, 0.5006, 0.0539], ["Si", 0.0001, 0.8338, 0.0538], ["Si", 0.0001, 0.3344, 0.0532], ["C", 0.1667, 0.5, 0.067], ["C", 0.3333, 0.8333, 0.067], ["C", 0.1667, 1.0, 0.067], ["C", 0.3333, 0.3333, 0.067], ["C", 0.5, 0.6667, 0.067], ["C", 0.5, 0.1667, 0.067], ["C", 0.6667, 0.5, 0.067], ["C", 0.8333, 0.8333, 0.067], ["C", 0.6667, 1.0, 0.067], ["C", 0.8333, 0.3333, 0.067], ["C", 0.0, 0.6667, 0.067], ["C", 0.0, 0.1667, 0.067], ["Si", 0.1667, 0.5, 0.1074], ["Si", 0.3333, 0.8333, 0.1074], ["Si", 0.1667, 1.0, 0.1074], ["Si", 0.3333, 0.3333, 0.1074], ["Si", 0.5, 0.6667, 0.1074], ["Si", 0.5, 0.1667, 0.1074], ["Si", 0.6667, 0.5, 0.1074], ["Si", 0.8333, 0.8333, 0.1074], ["Si", 0.6667, 1.0, 0.1074], ["Si", 0.8333, 0.3333, 0.1074], ["Si", 0.0, 0.6667, 0.1074], ["Si", 0.0, 0.1667, 0.1074], ["C", 0.1667, 0.6667, 0.1208], ["C", 0.3333, 0.0, 0.1208], ["C", 0.1667, 0.1667, 0.1208], ["C", 0.3333, 0.5, 0.1208], ["C", 0.5, 0.8333, 0.1208], ["C", 0.5, 0.3333, 0.1208], ["C", 0.6667, 0.6667, 0.1208], ["C", 0.8333, 0.0, 0.1208], ["C", 0.6667, 0.1667, 0.1208], ["C", 0.8333, 0.5, 0.1208], ["C", 0.0, 0.8333, 0.1208], ["C", 0.0, 0.3333, 0.1208], ["Si", 0.1667, 0.6667, 0.1611], ["Si", 0.3333, 0.0, 0.1611], ["Si", 0.1667, 0.1667, 0.1611], ["Si", 0.3333, 0.5, 0.1611], ["Si", 0.5, 0.8333, 0.1611], ["Si", 0.5, 0.3333, 0.1611], ["Si", 0.6667, 0.6667, 0.1611], ["Si", 0.8333, 0.0, 0.1611], ["Si", 0.6667, 0.1667, 0.1611], ["Si", 0.8333, 0.5, 0.1611], ["Si", 0.0, 0.8333, 0.1611], ["Si", 0.0, 0.3333, 0.1611], ["C", 1.0, 0.5, 0.1744], ["C", 0.1667, 0.8333, 0.1744], ["C", 0.0, 0.0, 0.1744], ["C", 0.1667, 0.3333, 0.1744], ["C", 0.3333, 0.6667, 0.1744], ["C", 0.3333, 0.1667, 0.1744], ["C", 0.5, 0.5, 0.1744], ["C", 0.6667, 0.8333, 0.1744], ["C", 0.5, 1.0, 0.1744], ["C", 0.6667, 0.3333, 0.1744], ["C", 0.8333, 0.6667, 0.1744], ["C", 0.8333, 0.1667, 0.1744], ["Si", 1.0, 0.5, 0.2148], ["Si", 0.1667, 0.8333, 0.2148], ["Si", 0.0, 0.0, 0.2148], ["Si", 0.1667, 0.3333, 0.2148], ["Si", 0.3333, 0.6667, 0.2148], ["Si", 0.3333, 0.1667, 0.2148], ["Si", 0.5, 0.5, 0.2148], ["Si", 0.6667, 0.8333, 0.2148], ["Si", 0.5, 1.0, 0.2148], ["Si", 0.6667, 0.3333, 0.2148], ["Si", 0.8333, 0.6667, 0.2148], ["Si", 0.8333, 0.1667, 0.2148], ["C", 0.1667, 0.6667, 0.2282], ["C", 0.3333, 0.0, 0.2282], ["C", 0.1667, 0.1667, 0.2282], ["C", 0.3333, 0.5, 0.2282], ["C", 0.5, 0.8333, 0.2282], ["C", 0.5, 0.3333, 0.2282], ["C", 0.6667, 0.6667, 0.2282], ["C", 0.8333, 0.0, 0.2282], ["C", 0.6667, 0.1667, 0.2282], ["C", 0.8333, 0.5, 0.2282], ["C", 0.0, 0.8333, 0.2282], ["C", 0.0, 0.3333, 0.2282], ["H", 0.1667, 0.6667, 0.251], ["H", 0.3333, 0.0, 0.251], ["H", 0.1667, 0.1667, 0.251], ["H", 0.3333, 0.5, 0.251], ["H", 0.5, 0.8333, 0.251], ["H", 0.5, 0.3333, 0.251], ["H", 0.6667, 0.6667, 0.251], ["H", 0.8333, 0.0, 0.251], ["H", 0.6667, 0.1667, 0.251], ["H", 0.8333, 0.5, 0.251], ["H", 0.0, 0.8333, 0.251], ["H", 0.0, 0.3333, 0.251], ["O", 0.4475, 0.6402, 0.6683], ["O", 0.3057, 0.7444, 0.8791], ["O", 0.3639, 0.3706, 0.6666], ["O", 0.3142, 0.6939, 0.9646], ["Be", 0.97, 0.5728, 0.9379], ["O", 0.6963, 0.3393, 0.6205], ["O", 0.9716, 0.9664, 0.9635], ["O", 0.7082, 0.1568, 0.8286], ["O", 0.663, 0.2356, 0.7414], ["O", 0.3156, 0.3216, 0.9244], ["O", 0.3755, 0.2619, 0.8776], ["Si", 0.3445, 0.2675, 0.6985], ["Si", 0.5195, 0.6302, 0.8608], ["O", 0.4929, 0.4754, 0.9662], ["Be", 0.1333, 0.8631, 0.7407], ["O", 0.6701, 0.8404, 0.6986], ["Be", 0.4368, 0.3412, 0.9477], ["Si", 0.0624, 0.5531, 0.742], ["O", 0.1097, 0.9813, 0.7507], ["Be", 0.2182, 0.0147, 0.9479], ["O", 0.4095, 0.4941, 0.7643], ["Be", 0.8848, 0.5132, 0.6891], ["O", 0.1519, 0.2413, 0.7641], ["O", 0.5404, 0.4831, 0.8448], ["Be", 0.0499, 0.0475, 0.9016], ["O", 0.0249, 0.5196, 0.7081], ["O", 0.4916, 0.2107, 0.8308], ["O", 0.1499, 0.4266, 0.671], ["O", 0.6359, 0.4452, 0.7616], ["O", 0.7668, 0.4823, 0.7112], ["O", 0.8508, 0.6651, 0.6191], ["O", 0.5111, 0.5188, 0.6229], ["O", 0.9058, 0.4826, 0.7577], ["O", 0.4432, 0.9382, 0.8368], ["O", 0.8337, 0.6826, 0.9654], ["O", 0.0268, 0.593, 0.871], ["O", 0.9298, 0.4308, 0.8259], ["Si", 0.1559, 0.6297, 0.8941], ["Si", 0.6857, 0.3603, 0.9091], ["O", 0.6864, 0.8286, 0.9652], ["O", 0.8471, 0.4984, 0.9165], ["Si", 0.0367, 0.8146, 0.6841], ["O", 0.5196, 0.0708, 0.7863], ["O", 0.8725, 0.3767, 0.6674], ["Be", 0.8756, 0.549, 0.8833], ["O", 0.0599, 0.2033, 0.9072], ["O", 0.9602, 0.9508, 0.8775], ["O", 0.5008, 0.9983, 0.617], ["Si", 0.3424, 0.7665, 0.8443], ["Si", 0.7224, 0.7148, 0.7015], ["O", 0.3576, 0.7086, 0.6187], ["O", 0.1399, 0.3186, 0.9641], ["O", 0.6686, 0.3177, 0.9672], ["O", 0.1632, 0.7304, 0.7483], ["Si", 0.5631, 0.0721, 0.753], ["Si", 0.6668, 0.1744, 0.9535], ["Si", 0.0839, 0.1109, 0.7402], ["Be", 0.0255, 0.4286, 0.683], ["Be", 0.3316, 0.0135, 0.7081], ["Be", 0.6849, 0.5077, 0.8598], ["Si", 0.1274, 0.0522, 0.6378], ["O", 0.4986, 0.8933, 0.6652], ["O", 0.1753, 0.371, 0.8591], ["O", 0.6406, 0.9815, 0.7462], ["Be", 0.0499, 0.5742, 0.8371], ["O", 0.6676, 0.2061, 0.9196], ["O", 0.1848, 0.8641, 0.9651], ["O", 0.809, 0.1702, 0.965], ["Be", 0.1675, 0.2982, 0.9342], ["O", 0.4032, 0.9842, 0.7352], ["O", 0.127, 0.4692, 0.9042], ["O", 0.5233, 0.0289, 0.9651], ["O", 0.6768, 0.7756, 0.865], ["Be", 0.7597, 0.9804, 0.7301], ["Si", 0.5395, 0.0925, 0.8206], ["Si", 0.8182, 0.8002, 0.8829], ["O", 0.8466, 0.208, 0.6201], ["O", 0.6389, 0.849, 0.6198], ["Si", 0.1555, 0.3111, 0.8265], ["O", 0.981, 0.2093, 0.8225], ["Si", 0.7451, 0.4114, 0.7424], ["O", 0.1709, 0.8737, 0.7069], ["O", 0.9007, 0.266, 0.8711], ["O", 0.136, 0.7995, 0.6182], ["O", 0.9921, 0.9924, 0.6163], ["Si", 0.5084, 0.539, 0.6569], ["O", 0.9779, 0.6596, 0.6683], ["O", 0.3356, 0.1638, 0.9643], ["O", 0.0101, 0.5408, 0.9662], ["O", 0.3867, 0.1491, 0.6911], ["O", 0.6574, 0.5998, 0.6746], ["O", 0.8024, 0.7943, 0.9179], ["Si", 0.1944, 0.3355, 0.6523], ["O", 0.4324, 0.6784, 0.8399], ["Si", 0.8443, 0.3498, 0.6334], ["O", 0.2821, 0.1333, 0.6203], ["Si", 0.2348, 0.4138, 0.7698], ["O", 0.1068, 0.9346, 0.6604], ["Be", 0.9912, 0.6822, 0.6329], ["O", 0.6498, 0.6555, 0.7324], ["O", 0.555, 0.3807, 0.92], ["Si", 0.8752, 0.2685, 0.8361], ["Si", 0.5364, 0.4973, 0.7452], ["O", 0.4608, 0.5554, 0.8905], ["O", 0.3878, 0.746, 0.7144], ["O", 0.1208, 0.6909, 0.9229], ["O", 0.4595, 0.3977, 0.7177], ["Be", 0.2918, 0.1899, 0.9052], ["Be", 0.2035, 0.7297, 0.9525], ["O", 0.8966, 0.8013, 0.7009], ["Si", 0.4962, 0.7808, 0.6889], ["O", 0.8156, 0.6509, 0.8717], ["Be", 0.4416, 0.4165, 0.9027], ["O", 0.2713, 0.2521, 0.8254], ["O", 0.7076, 0.3916, 0.8745], ["Si", 0.8213, 0.8178, 0.9517], ["O", 0.1855, 0.1974, 0.712], ["O", 0.1806, 0.0413, 0.9168], ["O", 0.1955, 0.6916, 0.8267], ["O", 0.1087, 0.166, 0.6575], ["O", 0.1629, 0.487, 0.7508], ["O", 0.9828, 0.4974, 0.6187], ["Be", 0.3234, 0.8091, 0.7339], ["O", 0.2148, 0.4384, 0.8031], ["Si", 0.4966, 0.8581, 0.6315], ["Si", 0.058, 0.3216, 0.885], ["Si", 0.4141, 0.2933, 0.8442], ["O", 0.1959, 0.3624, 0.6186], ["O", 0.9187, 0.0557, 0.7323]]}, "structure_after_r2scan": {"lattice_angstrom": [[9.228, 5.328, 0.0], [-9.228, 5.328, 0.0], [0.0, 0.0, 46.892]], "sites_fractional": [["Si", 0.9999, 0.5006, 0.5828], ["Si", 0.161, 0.8262, 0.5846], ["Si", 0.9965, 0.9958, 0.582], ["Si", 0.1722, 0.337, 0.584], ["Si", 0.3363, 0.6721, 0.5841], ["Si", 0.3233, 0.1572, 0.5857], ["Si", 0.5036, 0.5026, 0.5866], ["Si", 0.6637, 0.8352, 0.5848], ["Si", 0.4996, 0.0012, 0.5828], ["Si", 0.6706, 0.3339, 0.5854], ["Si", 0.8367, 0.6671, 0.5853], ["Si", 0.8358, 0.1704, 0.5846], ["C", 0.1674, 0.6641, 0.5706], ["C", 0.3302, 0.9971, 0.5715], ["C", 0.1653, 0.1673, 0.5707], ["C", 0.3386, 0.504, 0.5719], ["C", 0.5005, 0.8352, 0.5695], ["C", 0.4976, 0.3302, 0.5746], ["C", 0.6679, 0.6682, 0.5727], ["C", 0.831, 0.0011, 0.5716], ["C", 0.6679, 0.168, 0.571], ["C", 0.8323, 0.4991, 0.5702], ["C", 0.9993, 0.8321, 0.5696], ["C", 0.0036, 0.3345, 0.5711], ["Si", 0.1668, 0.6662, 0.5305], ["Si", 0.3321, 0.9992, 0.531], ["Si", 0.1667, 0.1669, 0.5306], ["Si", 0.3348, 0.5013, 0.5311], ["Si", 0.5, 0.8334, 0.5302], ["Si", 0.4995, 0.3326, 0.5319], ["Si", 0.6668, 0.667, 0.5315], ["Si", 0.8322, 0.0001, 0.5308], ["Si", 0.6672, 0.1672, 0.5308], ["Si", 0.833, 0.4999, 0.5306], ["Si", 0.9998, 0.8325, 0.5304], ["Si", 0.0007, 0.3334, 0.5307], ["C", 0.1667, 0.5, 0.5174], ["C", 0.3333, 0.8333, 0.5174], ["C", 0.1667, 1.0, 0.5174], ["C", 0.3333, 0.3333, 0.5174], ["C", 0.5, 0.6667, 0.5174], ["C", 0.5, 0.1667, 0.5174], ["C", 0.6667, 0.5, 0.5174], ["C", 0.8333, 0.8333, 0.5174], ["C", 0.6667, 1.0, 0.5174], ["C", 0.8333, 0.3333, 0.5174], ["C", 0.0, 0.6667, 0.5174], ["C", 0.0, 0.1667, 0.5174], ["Si", 0.1667, 0.5, 0.477], ["Si", 0.3333, 0.8333, 0.477], ["Si", 0.1667, 1.0, 0.477], ["Si", 0.3333, 0.3333, 0.477], ["Si", 0.5, 0.6667, 0.477], ["Si", 0.5, 0.1667, 0.477], ["Si", 0.6667, 0.5, 0.477], ["Si", 0.8333, 0.8333, 0.477], ["Si", 0.6667, 1.0, 0.477], ["Si", 0.8333, 0.3333, 0.477], ["Si", 0.0, 0.6667, 0.477], ["Si", 0.0, 0.1667, 0.477], ["C", 0.1667, 0.6667, 0.4636], ["C", 0.3333, 0.0, 0.4636], ["C", 0.1667, 0.1667, 0.4636], ["C", 0.3333, 0.5, 0.4636], ["C", 0.5, 0.8333, 0.4636], ["C", 0.5, 0.3333, 0.4636], ["C", 0.6667, 0.6667, 0.4636], ["C", 0.8333, 0.0, 0.4636], ["C", 0.6667, 0.1667, 0.4636], ["C", 0.8333, 0.5, 0.4636], ["C", 0.0, 0.8333, 0.4636], ["C", 0.0, 0.3333, 0.4636], ["Si", 0.1667, 0.6667, 0.4233], ["Si", 0.3333, 0.0, 0.4233], ["Si", 0.1667, 0.1667, 0.4233], ["Si", 0.3333, 0.5, 0.4233], ["Si", 0.5, 0.8333, 0.4233], ["Si", 0.5, 0.3333, 0.4233], ["Si", 0.6667, 0.6667, 0.4233], ["Si", 0.8333, 0.0, 0.4233], ["Si", 0.6667, 0.1667, 0.4233], ["Si", 0.8333, 0.5, 0.4233], ["Si", 0.0, 0.8333, 0.4233], ["Si", 0.0, 0.3333, 0.4233], ["C", 1.0, 0.5, 0.41], ["C", 0.1667, 0.8333, 0.41], ["C", 0.0, 0.0, 0.41], ["C", 0.1667, 0.3333, 0.41], ["C", 0.3333, 0.6667, 0.41], ["C", 0.3333, 0.1667, 0.41], ["C", 0.5, 0.5, 0.41], ["C", 0.6667, 0.8333, 0.41], ["C", 0.5, 1.0, 0.41], ["C", 0.6667, 0.3333, 0.41], ["C", 0.8333, 0.6667, 0.41], ["C", 0.8333, 0.1667, 0.41], ["Si", 1.0, 0.5, 0.3696], ["Si", 0.1667, 0.8333, 0.3696], ["Si", 0.0, 0.0, 0.3696], ["Si", 0.1667, 0.3333, 0.3696], ["Si", 0.3333, 0.6667, 0.3696], ["Si", 0.3333, 0.1667, 0.3696], ["Si", 0.5, 0.5, 0.3696], ["Si", 0.6667, 0.8333, 0.3696], ["Si", 0.5, 1.0, 0.3696], ["Si", 0.6667, 0.3333, 0.3696], ["Si", 0.8333, 0.6667, 0.3696], ["Si", 0.8333, 0.1667, 0.3696], ["C", 0.1667, 0.6667, 0.3562], ["C", 0.3333, 0.0, 0.3562], ["C", 0.1667, 0.1667, 0.3562], ["C", 0.3333, 0.5, 0.3562], ["C", 0.5, 0.8333, 0.3562], ["C", 0.5, 0.3333, 0.3562], ["C", 0.6667, 0.6667, 0.3562], ["C", 0.8333, 0.0, 0.3562], ["C", 0.6667, 0.1667, 0.3562], ["C", 0.8333, 0.5, 0.3562], ["C", 0.0, 0.8333, 0.3562], ["C", 0.0, 0.3333, 0.3562], ["H", 0.1667, 0.6667, 0.3334], ["H", 0.3333, 0.0, 0.3334], ["H", 0.1667, 0.1667, 0.3334], ["H", 0.3333, 0.5, 0.3334], ["H", 0.5, 0.8333, 0.3334], ["H", 0.5, 0.3333, 0.3334], ["H", 0.6667, 0.6667, 0.3334], ["H", 0.8333, 0.0, 0.3334], ["H", 0.6667, 0.1667, 0.3334], ["H", 0.8333, 0.5, 0.3334], ["H", 0.0, 0.8333, 0.3334], ["H", 0.0, 0.3333, 0.3334], ["Si", 0.0006, 0.5021, 0.0001], ["Si", 0.1694, 0.8355, 0.0004], ["Si", 0.9953, 0.9941, 0.999], ["Si", 0.1637, 0.33, 0.9975], ["Si", 0.3309, 0.6677, 0.9984], ["Si", 0.3351, 0.1644, 0.0007], ["Si", 0.4972, 0.494, 0.9994], ["Si", 0.6663, 0.8292, 0.9999], ["Si", 0.5023, 0.9995, 0.0008], ["Si", 0.666, 0.3302, 0.0022], ["Si", 0.8313, 0.6634, 0.0008], ["Si", 0.8324, 0.1662, 0.0006], ["C", 0.1664, 0.6681, 0.0137], ["C", 0.3353, 0.9992, 0.0137], ["C", 0.1646, 0.1625, 0.0118], ["C", 0.3309, 0.4988, 0.0116], ["C", 0.501, 0.8316, 0.0125], ["C", 0.499, 0.3299, 0.0142], ["C", 0.664, 0.6626, 0.0135], ["C", 0.8329, 0.9989, 0.0128], ["C", 0.667, 0.1646, 0.0151], ["C", 0.8322, 0.4986, 0.0135], ["C", 0.0003, 0.8318, 0.0131], ["C", 0.9999, 0.3332, 0.0125], ["Si", 0.1667, 0.667, 0.0536], ["Si", 0.3339, 0.9999, 0.0539], ["Si", 0.1658, 0.1657, 0.053], ["Si", 0.3324, 0.4999, 0.0526], ["Si", 0.5003, 0.8328, 0.0533], ["Si", 0.4996, 0.3326, 0.054], ["Si", 0.6656, 0.6656, 0.0536], ["Si", 0.8335, 1.0, 0.0535], ["Si", 0.6666, 0.166, 0.0544], ["Si", 0.8331, 0.5, 0.0538], ["Si", 0.0003, 0.8332, 0.0536], ["Si", 0.0003, 0.3335, 0.0532], ["C", 0.1667, 0.5, 0.067], ["C", 0.3333, 0.8333, 0.067], ["C", 0.1667, 1.0, 0.067], ["C", 0.3333, 0.3333, 0.067], ["C", 0.5, 0.6667, 0.067], ["C", 0.5, 0.1667, 0.067], ["C", 0.6667, 0.5, 0.067], ["C", 0.8333, 0.8333, 0.067], ["C", 0.6667, 1.0, 0.067], ["C", 0.8333, 0.3333, 0.067], ["C", 0.0, 0.6667, 0.067], ["C", 0.0, 0.1667, 0.067], ["Si", 0.1667, 0.5, 0.1074], ["Si", 0.3333, 0.8333, 0.1074], ["Si", 0.1667, 1.0, 0.1074], ["Si", 0.3333, 0.3333, 0.1074], ["Si", 0.5, 0.6667, 0.1074], ["Si", 0.5, 0.1667, 0.1074], ["Si", 0.6667, 0.5, 0.1074], ["Si", 0.8333, 0.8333, 0.1074], ["Si", 0.6667, 1.0, 0.1074], ["Si", 0.8333, 0.3333, 0.1074], ["Si", 0.0, 0.6667, 0.1074], ["Si", 0.0, 0.1667, 0.1074], ["C", 0.1667, 0.6667, 0.1208], ["C", 0.3333, 0.0, 0.1208], ["C", 0.1667, 0.1667, 0.1208], ["C", 0.3333, 0.5, 0.1208], ["C", 0.5, 0.8333, 0.1208], ["C", 0.5, 0.3333, 0.1208], ["C", 0.6667, 0.6667, 0.1208], ["C", 0.8333, 0.0, 0.1208], ["C", 0.6667, 0.1667, 0.1208], ["C", 0.8333, 0.5, 0.1208], ["C", 0.0, 0.8333, 0.1208], ["C", 0.0, 0.3333, 0.1208], ["Si", 0.1667, 0.6667, 0.1611], ["Si", 0.3333, 0.0, 0.1611], ["Si", 0.1667, 0.1667, 0.1611], ["Si", 0.3333, 0.5, 0.1611], ["Si", 0.5, 0.8333, 0.1611], ["Si", 0.5, 0.3333, 0.1611], ["Si", 0.6667, 0.6667, 0.1611], ["Si", 0.8333, 0.0, 0.1611], ["Si", 0.6667, 0.1667, 0.1611], ["Si", 0.8333, 0.5, 0.1611], ["Si", 0.0, 0.8333, 0.1611], ["Si", 0.0, 0.3333, 0.1611], ["C", 1.0, 0.5, 0.1744], ["C", 0.1667, 0.8333, 0.1744], ["C", 0.0, 0.0, 0.1744], ["C", 0.1667, 0.3333, 0.1744], ["C", 0.3333, 0.6667, 0.1744], ["C", 0.3333, 0.1667, 0.1744], ["C", 0.5, 0.5, 0.1744], ["C", 0.6667, 0.8333, 0.1744], ["C", 0.5, 1.0, 0.1744], ["C", 0.6667, 0.3333, 0.1744], ["C", 0.8333, 0.6667, 0.1744], ["C", 0.8333, 0.1667, 0.1744], ["Si", 1.0, 0.5, 0.2148], ["Si", 0.1667, 0.8333, 0.2148], ["Si", 0.0, 0.0, 0.2148], ["Si", 0.1667, 0.3333, 0.2148], ["Si", 0.3333, 0.6667, 0.2148], ["Si", 0.3333, 0.1667, 0.2148], ["Si", 0.5, 0.5, 0.2148], ["Si", 0.6667, 0.8333, 0.2148], ["Si", 0.5, 1.0, 0.2148], ["Si", 0.6667, 0.3333, 0.2148], ["Si", 0.8333, 0.6667, 0.2148], ["Si", 0.8333, 0.1667, 0.2148], ["C", 0.1667, 0.6667, 0.2282], ["C", 0.3333, 0.0, 0.2282], ["C", 0.1667, 0.1667, 0.2282], ["C", 0.3333, 0.5, 0.2282], ["C", 0.5, 0.8333, 0.2282], ["C", 0.5, 0.3333, 0.2282], ["C", 0.6667, 0.6667, 0.2282], ["C", 0.8333, 0.0, 0.2282], ["C", 0.6667, 0.1667, 0.2282], ["C", 0.8333, 0.5, 0.2282], ["C", 0.0, 0.8333, 0.2282], ["C", 0.0, 0.3333, 0.2282], ["H", 0.1667, 0.6667, 0.251], ["H", 0.3333, 0.0, 0.251], ["H", 0.1667, 0.1667, 0.251], ["H", 0.3333, 0.5, 0.251], ["H", 0.5, 0.8333, 0.251], ["H", 0.5, 0.3333, 0.251], ["H", 0.6667, 0.6667, 0.251], ["H", 0.8333, 0.0, 0.251], ["H", 0.6667, 0.1667, 0.251], ["H", 0.8333, 0.5, 0.251], ["H", 0.0, 0.8333, 0.251], ["H", 0.0, 0.3333, 0.251], ["O", 0.4543, 0.6242, 0.6681], ["O", 0.3182, 0.7225, 0.8773], ["O", 0.3695, 0.3553, 0.6658], ["O", 0.3213, 0.6892, 0.9646], ["Be", 0.9867, 0.5517, 0.9368], ["O", 0.6981, 0.3348, 0.6206], ["O", 0.97, 0.9603, 0.9632], ["O", 0.7222, 0.1279, 0.8271], ["O", 0.6696, 0.2193, 0.74], ["O", 0.3291, 0.3134, 0.9236], ["O", 0.3808, 0.2133, 0.8754], ["Si", 0.3524, 0.2472, 0.6967], ["Si", 0.5326, 0.6086, 0.8597], ["O", 0.4925, 0.4661, 0.9657], ["Be", 0.1419, 0.8451, 0.7393], ["O", 0.6789, 0.8232, 0.6974], ["Be", 0.4362, 0.3229, 0.9498], ["Si", 0.0682, 0.5355, 0.7416], ["O", 0.1163, 0.9613, 0.7496], ["Be", 0.2318, 0.0084, 0.9482], ["O", 0.4104, 0.4687, 0.7624], ["Be", 0.8911, 0.5005, 0.6885], ["O", 0.1521, 0.2179, 0.7627], ["O", 0.5503, 0.4594, 0.8457], ["Be", 0.0672, 0.0307, 0.9015], ["O", 0.0306, 0.5052, 0.7077], ["O", 0.5114, 0.1904, 0.8287], ["O", 0.1587, 0.4158, 0.6718], ["O", 0.6416, 0.4277, 0.7609], ["O", 0.7736, 0.4687, 0.7107], ["O", 0.8515, 0.6601, 0.6191], ["O", 0.513, 0.5081, 0.6222], ["O", 0.9111, 0.4657, 0.7571], ["O", 0.4555, 0.913, 0.8346], ["O", 0.8311, 0.677, 0.9656], ["O", 0.0382, 0.571, 0.8699], ["O", 0.946, 0.4012, 0.825], ["Si", 0.1692, 0.6094, 0.8927], ["Si", 0.6953, 0.3484, 0.9086], ["O", 0.6859, 0.8231, 0.9649], ["O", 0.8613, 0.4797, 0.9158], ["Si", 0.0412, 0.7995, 0.6835], ["O", 0.5335, 0.0468, 0.7846], ["O", 0.878, 0.3661, 0.6669], ["Be", 0.8884, 0.5286, 0.8828], ["O", 0.0709, 0.1837, 0.9074], ["O", 0.9756, 0.9301, 0.878], ["O", 0.5011, 0.9915, 0.6177], ["Si", 0.3548, 0.7416, 0.8425], ["Si", 0.7274, 0.6939, 0.7007], ["O", 0.3582, 0.7024, 0.619], ["O", 0.1479, 0.3107, 0.9635], ["O", 0.6655, 0.3083, 0.9672], ["O", 0.1707, 0.7131, 0.7475], ["Si", 0.5731, 0.0539, 0.7509], ["Si", 0.666, 0.1656, 0.954], ["Si", 0.0896, 0.0893, 0.7385], ["Be", 0.031, 0.4167, 0.6821], ["Be", 0.3404, 0.9937, 0.7059], ["Be", 0.6967, 0.4885, 0.8598], ["Si", 0.1266, 0.0411, 0.6375], ["O", 0.5025, 0.8783, 0.6657], ["O", 0.1885, 0.3428, 0.8585], ["O", 0.6513, 0.966, 0.7427], ["Be", 0.0619, 0.5467, 0.8361], ["O", 0.6667, 0.1921, 0.9199], ["O", 0.1905, 0.8565, 0.9643], ["O", 0.8086, 0.1633, 0.9654], ["Be", 0.1765, 0.2829, 0.9341], ["O", 0.4109, 0.9667, 0.7337], ["O", 0.1392, 0.4485, 0.9026], ["O", 0.5218, 0.0209, 0.9654], ["O", 0.6907, 0.7547, 0.8632], ["Be", 0.7669, 0.9587, 0.7264], ["Si", 0.5544, 0.0684, 0.8189], ["Si", 0.8291, 0.7829, 0.8828], ["O", 0.848, 0.2021, 0.6197], ["O", 0.6407, 0.8432, 0.6197], ["Si", 0.1692, 0.2826, 0.8257], ["O", 0.9949, 0.1776, 0.8222], ["Si", 0.7513, 0.395, 0.7416], ["O", 0.1788, 0.8555, 0.7054], ["O", 0.9129, 0.2382, 0.8701], ["O", 0.1366, 0.7959, 0.6181], ["O", 0.9912, 0.9868, 0.6165], ["Si", 0.5141, 0.5238, 0.656], ["O", 0.9828, 0.646, 0.6674], ["O", 0.3414, 0.159, 0.9648], ["O", 0.0072, 0.5211, 0.9661], ["O", 0.3929, 0.1282, 0.6886], ["O", 0.6633, 0.5813, 0.6735], ["O", 0.8025, 0.7833, 0.9176], ["Si", 0.1991, 0.3244, 0.6521], ["O", 0.4441, 0.653, 0.8384], ["Si", 0.8458, 0.3432, 0.633], ["O", 0.281, 0.1241, 0.6202], ["Si", 0.2371, 0.3895, 0.7688], ["O", 0.102, 0.9229, 0.6605], ["Be", 0.9921, 0.6737, 0.6319], ["O", 0.6492, 0.6342, 0.7311], ["O", 0.5724, 0.3817, 0.9196], ["Si", 0.8892, 0.2384, 0.835], ["Si", 0.5395, 0.4746, 0.7439], ["O", 0.4718, 0.5492, 0.8904], ["O", 0.3963, 0.7262, 0.7144], ["O", 0.137, 0.6725, 0.9218], ["O", 0.4696, 0.3731, 0.7162], ["Be", 0.313, 0.1822, 0.9043], ["Be", 0.2229, 0.7339, 0.9509], ["O", 0.9016, 0.7795, 0.7017], ["Si", 0.5034, 0.7642, 0.6885], ["O", 0.8261, 0.6312, 0.8728], ["Be", 0.4686, 0.4406, 0.9103], ["O", 0.2883, 0.229, 0.8239], ["O", 0.7202, 0.3727, 0.8739], ["Si", 0.8206, 0.8116, 0.9514], ["O", 0.1956, 0.1776, 0.711], ["O", 0.1989, 0.0336, 0.9173], ["O", 0.2069, 0.6639, 0.8253], ["O", 0.1117, 0.1559, 0.6578], ["O", 0.1657, 0.4671, 0.7509], ["O", 0.9833, 0.4925, 0.6186], ["Be", 0.331, 0.7909, 0.7331], ["O", 0.2227, 0.4106, 0.8025], ["Si", 0.4984, 0.8508, 0.6314], ["Si", 0.0708, 0.2982, 0.8841], ["Si", 0.4268, 0.2634, 0.8436], ["O", 0.1972, 0.3544, 0.6188], ["O", 0.9259, 0.034, 0.7295]]}, "definitions": "The barrier for holes is the channel's valence edge less the insulator's, and that for electrons is the insulator's conduction edge less the channel's. By our own rule, the glass's valence edge passes over one filled level for every 20 anions, which in oxides usually puts it 0.2 to 0.7 eV under the highest, and with nitrogen can put it further. Its conduction edge passes over up to as many empty levels that are spread over fewer than ten atoms.", "run_times": ["r²SCAN and HSE06 on the channel's crystal (8 atoms): 8 s on 16 vCPUs (Intel Xeon).", "melt, quench and vibrations of the glass with PET-MAD, 6 runs (125 atoms): 1,884 to 1,982 s each on 4 vCPUs (AMD EPYC).", "r²SCAN relaxation of the glass in the DFT code, 6 runs (125 atoms): 118 to 364 s each on 16 vCPUs (AMD EPYC).", "levels of the glass in the DFT code, once with HSE06 and twice with dielectric-dependent PBE0, 6 runs (125 atoms): 246 to 397 s each on 16 vCPUs (AMD EPYC, Intel Xeon).", "melt and quench of the insulator on the channel with PET-MAD, 10 runs (297 atoms): 698 to 1,826 s each on 16 vCPUs (AMD EPYC, Intel Xeon).", "r²SCAN relaxation of the stack in the DFT code, 10 runs (393 atoms): 160 to 346 s each on 16 vCPUs (AMD EPYC, Intel Xeon)."]}